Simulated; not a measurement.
{"material": "amorphous In₈Ga₅Te₈₇", "nominal_atomic_percent": {"Ga": 5.0, "In": 8.0, "Te": 87.0}, "how_its_cells_were_made": "A learned potential (a NEP) cooled 6 melts of about 100 atoms (starting temperature 1200 K) at 0.7 K/ps, under 0.3 GPa, and another, PET-MAD, annealed them. VASP, in r²SCAN+rVV10 without spin, then relaxed each glass's atoms and volume at 0 K. The melts were cooled under a load, which was chosen to bring six trial glasses near their measured densities. So fast a quench leaves more disorder than a real glass has, and the composition may really crystallise or unmix.", "cell": "Number 3 of 6. One cell's values scatter about the glass's.", "atoms_in_the_cell": {"Ga": 5, "In": 9, "Te": 89}, "structure": {"method": "A learned potential's quench, last relaxed in r²SCAN+rVV10 by our DFT code.", "cubic_cell_side_angstrom": 15.477, "positions_angstrom": {"Ga": [[11.02, 5.57, 12.63], [2.13, 5.63, 3.46], [5.8, 7.02, 1.97], [9.47, 7.08, 0.48], [4.33, 0.87, 15.08]], "In": [[14.07, 3.53, 11.29], [5.43, 0.96, 11.08], [9.44, 5.37, 3.69], [0.74, 13.3, 13.23], [13.49, 6.79, 1.99], [5.55, 3.1, 2.27], [3.84, 12.84, 7.96], [9.87, 2.54, 11.25], [2.57, 2.92, 5.61]], "Te": [[12.32, 2.74, 4.9], [7.57, 6.07, 8.58], [3.3, 9.87, 11.4], [5.01, 6.48, 9.94], [14.08, 15.05, 12.72], [10.82, 5.79, 6.09], [6.26, 3.61, 7.55], [3.39, 10.48, 4.61], [0.19, 10.55, 12.87], [13.82, 11.1, 0.08], [3.61, 0.11, 8.97], [12.68, 14.78, 6.13], [15.02, 5.45, 3.89], [9.72, 1.76, 1.14], [8.53, 14.7, 1.37], [3.22, 7.51, 2.01], [6.65, 12.24, 11.22], [13.26, 10.84, 8.74], [1.38, 9.19, 8.24], [9.43, 8.47, 2.72], [8.13, 0.54, 10.15], [14.77, 9.07, 5.42], [7.1, 12.42, 5.22], [14.35, 7.48, 14.92], [5.38, 8.98, 14.67], [4.6, 1.15, 6.47], [8.39, 8.52, 12.42], [9.46, 12.25, 11.27], [4.54, 3.45, 12.13], [2.52, 11.64, 1.53], [6.82, 9.28, 3.21], [9.91, 11.66, 5.25], [15.42, 1.21, 15.18], [2.71, 3.14, 2.72], [11.08, 5.16, 1.36], [2.48, 7.19, 11.5], [15.47, 2.59, 6.66], [10.84, 7.98, 13.85], [9.61, 9.6, 10.2], [11.75, 0.12, 8.75], [12.65, 0.08, 1.71], [11.63, 11.69, 1.81], [8.59, 4.81, 12.02], [12.94, 10.9, 12.28], [2.5, 3.85, 10.17], [0.45, 15.35, 6.78], [2.33, 2.41, 14.23], [12.66, 3.79, 13.71], [2.87, 13.46, 11.34], [6.32, 0.6, 3.32], [12.68, 9.05, 3.52], [11.82, 6.12, 10.13], [7.62, 10.73, 14.84], [0.74, 1.8, 10.94], [14.56, 6.22, 10.51], [7.19, 7.87, 6.47], [9.64, 2.34, 4.01], [13.84, 2.42, 2.55], [4.09, 15.05, 1.85], [6.55, 11.87, 8.41], [6.2, 2.68, 15.04], [13.68, 11.95, 6.14], [1.33, 12.23, 8.94], [3.27, 10.8, 14.3], [14.05, 13.62, 3.29], [7.1, 6.28, 15.27], [8.52, 14.85, 12.95], [13.05, 8.32, 7.48], [0.13, 10.29, 2.11], [3.87, 9.31, 7.1], [9.97, 8.37, 6.64], [12.82, 13.3, 10.81], [4.01, 13.17, 5.18], [4.91, 14.6, 13.2], [0.9, 14.84, 4.11], [10.23, 13.05, 15.24], [5.91, 9.14, 10.43], [6.54, 5.25, 3.84], [10.69, 1.04, 13.47], [3.18, 5.69, 5.98], [8.52, 2.09, 7.52], [2.87, 6.67, 14.27], [11.96, 3.0, 9.29], [1.02, 6.14, 7.76], [1.25, 14.17, 0.45], [10.28, 14.34, 4.71], [0.5, 5.28, 14.56], [7.53, 14.27, 7.27], [6.54, 11.7, 1.74]]}}, "density": {"method": "The volume that VASP's r²SCAN+rVV10 gave after the learned potential's quench.", "known_error": "It was about 4% under the measured density in 32 chalcogenide glasses and films.", "g_per_cm3": 5.71}, "thermal_conductivity": {"method": "Calculated by the harmonic theory of Allen and Feldman, in r²SCAN+rVV10 without spin, by our plane-wave PAW DFT code. That relaxed the cell's atoms again at its volume, to 0.003 eV/Å, and found its force constants by perturbation theory, at 420 eV and Γ. They were interpolated to 4×4×4 wavevectors. The long-ranged forces of the Born charges are left out in this cell, where the filled and empty levels at that k-point, which may be a defect's, lie within 0.5 eV, and the levels there are smeared by 0.05 eV. A mode's diffusivity sums its couplings to the others by the heat flux, and we gave that sum's delta function a Gaussian's standard deviation of 0.25 meV, which is four spacings of the lower half of the modes. The modes have Bose–Einstein statistics, and the structure is frozen at every temperature. Anharmonicity, the long free paths of sound waves, any electrons' heat and a film's interfaces are left out.", "known_error": "It usually reads low, and it failed its check on changes. For about 35 chalcogenide glasses and films at room temperature, it gave a median of about 0.75 of the measured value, and 0.6 to 1.15 for eight in ten. Most bulk selenides read about 0.7, as did Ge₂Sb₂Te₅, the best-measured film, while one laboratory's films and two Te-rich glasses mostly read high. It followed the changes among bulk Ge–Ga–Se glasses, but among like tellurides it did worse than assuming none. Other temperatures are unchecked, and many such glasses soften or crystallise below 600 K.", "cautions": ["Some of these results are doubtful; see the notes after them."], "at_300_k_w_per_m_k": 0.133, "along_x_y_and_z_at_300_k_w_per_m_k": [0.136, 0.135, 0.127], "by_temperature_w_per_m_k": {"100 K": 0.126, "150 K": 0.13, "200 K": 0.132, "250 K": 0.132, "300 K": 0.133, "400 K": 0.133, "500 K": 0.134, "600 K": 0.134}, "notes_on_the_results": {"cautions": ["In this cell, some interpolated modes away from Γ are imaginary, and are left out."]}}, "run_times": ["r²SCAN+rVV10 relaxation, perturbation theory and Allen–Feldman sums in our DFT code (103 atoms): 5,735 s on 16 vCPUs (AMD EPYC)."]}